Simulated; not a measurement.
{"formula": "RhPtIn", "space_group": "P6_3/mmc", "property": "relaxed structure and formation energy", "method": {"name": "r²SCAN", "program": "our DFT code", "known_error": "On alloys and other crystals with few anions or none in our tests, it missed measured formation enthalpies by 0.05 eV per atom and volumes by 1.5% on average. Its competing phases and elements may have used any of our builds. Put on one zero, their energies agreed within 0.13 meV per atom in nine of ten, but about one magnetic run in fifty ended in another state."}, "notes": ["A learned potential took the relaxation's first steps, and DFT finished it. No distortion of lower symmetry was looked for, except any that an order of spins or orbitals brings, so the crystal may be unstable against one.", "The values with spin–orbit coupling rest on a further run, with no atom moved. All the others leave it out. In our tests on six compounds, our DFT code and VASP differed by 0.01 eV per atom on average in the coupling's effect on the formation energy.", "The hull is built from a list of measured and predicted phases of these elements, in the same method. Most of those were relaxed by a learned potential and then loosely by DFT, which in a few left the potential's cell as it was.", "In our tests the cohesive energies of 22 transition metals missed by 0.4 eV per atom on average, and a compound carries its elements' errors in proportion.", "The states at the Fermi level are averaged over about 0.1 eV.", "The formation energy is relative to fcc Rh, fcc Pt and tetragonal In.", "Our list of phases has no other structure of this formula, so none was compared."], "structure": {"cell": {"a": 4.546, "c": 5.448}, "sites": [["Rh", "2c", "1/3", "2/3", 0.25], ["Pt", "2a", 0, 0, 0], ["In", "2d", "1/3", "2/3", 0.75]], "relaxed_in": "r²SCAN", "before_relaxation": {"source": "a calculated one from the Alexandria database", "space_group": "P6_3/mmc", "cell": {"a": 4.584, "c": 5.511}, "sites": [["Rh", "2c", "1/3", "2/3", 0.25], ["Pt", "2a", 0, 0, 0], ["In", "2d", "1/3", "2/3", 0.75]]}}, "values": {"formation_energy_eV_per_atom": -0.334, "energy_above_hull_meV_per_atom": 105, "cohesive_energy_eV_per_atom": 4.84, "band_gap_eV": 0.0, "states_at_fermi_level_per_eV_per_atom": 0.65, "unenhanced_sommerfeld_coefficient_mJ_per_K2_per_mol_of_atoms": 1.53, "density_g_per_cm3": 14.06, "volume_Å3_per_atom": 16.25, "magnetic_order": "none", "formation_energy_with_spin_orbit_eV_per_atom": -0.319, "band_gap_with_spin_orbit_eV": 0.0, "states_at_fermi_level_with_spin_orbit_per_eV_per_atom": 0.7, "dimensions_of_bonding": 3, "is_polar": false, "nearest_neighbours_Å": {"Rh–In": 2.62, "Pt–Pt": 2.72}, "neighbours": {"Rh": "5 In (3 at 2.62 and 2 at 2.72 Å) and 6 Pt at 2.96 Å", "Pt": "2 Pt at 2.72 Å, 6 In at 2.96 Å and 6 Rh at 2.96 Å", "In": "5 Rh (3 at 2.62 and 2 at 2.72 Å) and 6 Pt at 2.96 Å"}, "shortest_distances_of_other_pairs_Å": {"Rh–Rh": 3.78, "In–In": 3.78}, "lowest_mixture_of_other_formulas": [{"formula": "Pt3In2", "space_group": "P6_3/mmc", "share_of_atoms": 0.556, "formation_energy_eV_per_atom": -0.583, "structure_is_from": "the Materials Project"}, {"formula": "RhIn", "space_group": "Pm-3m", "share_of_atoms": 0.222, "formation_energy_eV_per_atom": -0.515, "structure_is_from": "the Materials Project"}, {"formula": "Rh", "share_of_atoms": 0.222}], "energy_above_that_mixture_meV_per_atom": 105}, "notes_on_the_results": {"notes": ["No lower state came from starting with parallel or opposed spins."]}, "run_times": {"relaxation_and_ground_state": ["The learned potential PET-MAD, first guess at the structure, which DFT may not use (6 atoms): 9 s on 4 vCPUs (AMD EPYC).", "Our DFT code, r²SCAN single point, 13 runs: from 6 s (6 atoms, 5×5×5 k-mesh, spin-polarised) to 20 s (6 atoms, 448 k-points, spin-polarised, light settings) on 4 vCPUs (AMD EPYC), summing to 2.5 min.", "Our DFT code, r²SCAN single point, 4 runs (12 atoms, spin-polarised, light settings): from 11 s (224 k-points) to 13 s (256 k-points) on 16 vCPUs (AMD EPYC), summing to 48 s.", "Our DFT code, r²SCAN relaxation (6 atoms, 448 k-points, 4 steps): 9 s on 4 vCPUs (AMD EPYC).", "Our DFT code, r²SCAN relaxation (6 atoms, 1,089 k-points, 4 steps): 8 s on 16 vCPUs (AMD EPYC).", "Our DFT code, r²SCAN single point with band energies (6 atoms, 567 k-points, bands at 201 k-points): 11 s on 4 vCPUs (AMD EPYC).", "Our DFT code, r²SCAN single point with density of states (6 atoms, 294 k-points, 2,352-point k-mesh for the density of states): 10 s on 4 vCPUs (AMD EPYC).", "Our DFT code, r²SCAN+SOC single point with density of states (6 atoms, 294 k-points, 2,352-point k-mesh for the density of states): 14 s on 16 vCPUs (AMD EPYC).", "Together these used 31 vCPU-minutes."]}}